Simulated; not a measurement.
{"formula": "SrMn6Ge6", "space_group": "Cmmm", "property": "electric field gradients and quadrupole couplings", "method": {"name": "r²SCAN", "program": "dft", "known_error": "In our tests on 74 crystals, none a known magnet or with a U, 83 quadrupole couplings lay typically 10% from the measured ones, but small ones can be far off, and in four salts with nearly degenerate d orbitals Fe's Mössbauer splittings were mostly 1.6 to 3 times too large."}, "notes": ["The gradients are for atoms at rest. Vzz is the tensor's principal value of largest size. A coupling is the size of eQVzz/h, for the isotope's tabulated quadrupole moment Q (Stone, IAEA, INDC(NDS)-0833, 2021). A site's number counts its element's sites in the structure's order.", "The gradients are those of the magnetic state, whose order, uneven filling of the orbitals or slight distortion can give a site a gradient or an asymmetry that the structure's symmetry forbids. Where it makes a site's atoms differ, the largest is given. An NQR line leaves out the hyperfine field of that order, which would split it.", "The remaining notes are on the crystal's structure and ground state.", "r²SCAN can give a metal moments that are too large, or that the real one lacks, and can choose the wrong order.", "r²SCAN's large moments on Mn made several metals' volumes over 5% too large in our tests."], "caution": "Some of these results are doubtful; see the notes after them.", "values": {"sites": {"Sr": {"Vzz_1e21_V_per_m2": -1.48, "asymmetry": 0.29, "isotope": "87Sr", "quadrupole_coupling_size_MHz": 10.9, "highest_NQR_line_MHz": 1.8}, "Mn1": {"Vzz_1e21_V_per_m2": -2.87, "asymmetry": 0.13, "Vzz_axis": "along b", "isotope": "55Mn", "quadrupole_coupling_size_MHz": 22.9, "highest_NQR_line_MHz": 6.85}, "Mn2": {"Vzz_1e21_V_per_m2": -3.19, "asymmetry": 0.07, "Vzz_axis": "at 53° to its shortest bond (to Ge)", "isotope": "55Mn", "quadrupole_coupling_size_MHz": 25.5, "highest_NQR_line_MHz": 7.63}, "Ge1": {"Vzz_1e21_V_per_m2": -7.83, "asymmetry": 0.57, "isotope": "73Ge", "quadrupole_coupling_size_MHz": 37.1, "highest_NQR_line_MHz": 6.02}, "Ge2": {"Vzz_1e21_V_per_m2": -13.8, "asymmetry": 0.07, "isotope": "73Ge", "quadrupole_coupling_size_MHz": 65.5, "highest_NQR_line_MHz": 10.9}, "Ge3": {"Vzz_1e21_V_per_m2": -7.87, "asymmetry": 0.56, "isotope": "73Ge", "quadrupole_coupling_size_MHz": 37.3, "highest_NQR_line_MHz": 6.06}}}, "structure": {"cell": {"a": 5.556, "b": 9.629, "c": 8.237}, "sites": [["Sr", "2a", 0, 0, 0], ["Mn", "4l", 0, 0.5, 0.2659], ["Mn", "8m", 0.25, 0.25, 0.2521], ["Ge", "4i", 0, 0.3387, 0], ["Ge", "4j", 0, 0.3206, 0.5], ["Ge", "4k", 0, 0, 0.3507]], "relaxed_in": "r²SCAN", "starting_structure": "a guess, made by putting other elements into another crystal's structure, and relaxing or resizing it with learned potentials"}, "ground_state": {"method": "r²SCAN", "program": "dft", "energy_above_hull_meV_per_atom": 128, "magnetic_order": "antiferromagnetic"}, "notes_on_the_results": {"notes": ["By Löwdin's projections, Mn1's d orbitals hold 5.59 electrons, and dxy + dx²−y² − (dxz + dyz)/2 − dz² is −0.08, with z along the axis of Vzz; Mn2's d orbitals hold 5.64 electrons, and dxy + dx²−y² − (dxz + dyz)/2 − dz² is −0.12, with z along the axis of Vzz. These counts move charge from anions to cations, so they compare only between sites with like neighbours, and to about 0.03 electron. A positive imbalance makes Vzz more positive, but uneven p orbitals, which aren't counted, often outweigh it.", "At Sr, Ge1, Ge2 and Ge3, a coarser mesh of k-points may change the gradient by up to a quarter, or by 0.04 × 10²¹ V/m² where it is small.", "The remaining notes are on the crystal's structure and ground state.", "The crystal's relaxation began in space group P6/mmm with 13 atoms in the primitive cell, and didn't keep that symmetry.", "A non-collinear magnetic order, of which none was calculated, is likely to be lower."]}, "run_times": {"this_property": ["r²SCAN single point with electric field gradients, 2 runs (26 atoms, spin-polarised): 48 s (120 k-points) and 2.6 min (240 k-points) on 16 vCPUs.", "r²SCAN single point (26 atoms, 300 k-points, spin-polarised): 86 s on 16 vCPUs (AMD EPYC).", "Together these used 77 vCPU-minutes."]}}